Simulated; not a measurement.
{"formula": "NaNi(SO4)F", "space_group": "C2/c", "property": "electronic permittivity and Born charges", "method": {"name": "HSE06 perturbation theory, with the ions held, on the structure from r²SCAN+U (U = 2.4 eV on Ni), in its magnetic order", "program": "dft", "known_error": "In our tests of HSE06 on 15 magnetic insulators, beside four in which it gave no value or didn't finish, the electronic permittivity was typically 6% from the measured one, and no crystal's mean error was much over 10%, except in two compounds of Eu, whose values were 20 and 51% too high."}, "notes": ["The indices and the reflectance, at normal incidence, hold well below the gap and above the vibrations, and the polarisability is by Clausius and Mossotti's relation. A single permittivity is a mean over directions, and the single index and the reflectance follow from the mean electronic permittivity. The principal indices are listed lowest first, and the birefringence is their spread.", "Tensors have x along a and y in the plane of a and b, and a Born tensor is that of the atom at its site's listed position, with a row for each direction of the field. An element's sites are numbered in the structure's order.", "The structure's stability wasn't tested in HSE06.", "The remaining notes are on the crystal's structure and ground state.", "In our tests on oxides of divalent Mn or Ni, the gap in r²SCAN with a U was mostly too narrow, by up to 1.8 eV.", "r²SCAN+U can choose the wrong magnetic order, or give one to a crystal that really has none."], "values": {"electronic_permittivity": 2.55, "refractive_index": 1.6, "principal_refractive_indices": [1.571, 1.604, 1.611], "birefringence": 0.04, "reflectance_below_the_gap": 0.053, "electronic_polarisability_Å3_per_formula_unit": 7.36, "electronic_permittivity_tensor": [[2.49, 0, 0.04], [0, 2.6, 0], [0.04, 0, 2.55]], "born_charges_e": [{"site": "Na", "mean": 1.15, "tensor": [[1.2, 0, -0.04], [0, 1.18, 0], [-0.09, 0, 1.06]]}, {"site": "Ni", "mean": 2.28, "tensor": [[2.11, 0.43, -0.12], [0.44, 2.36, -0.08], [0.17, -0.01, 2.38]]}, {"site": "S", "mean": 3.69, "tensor": [[3.47, 0, 0.63], [0, 3.84, 0], [-0.19, 0, 3.78]]}, {"site": "O1", "mean": -1.5, "tensor": [[-1.44, 0.48, 0.27], [0.55, -1.71, -0.53], [0.39, -0.53, -1.34]]}, {"site": "O2", "mean": -1.52, "tensor": [[-1.49, -0.55, -0.7], [-0.46, -1.53, -0.55], [-0.5, -0.54, -1.54]]}, {"site": "F", "mean": -1.08, "tensor": [[-0.9, 0, 0.39], [0, -0.88, 0], [0.32, 0, -1.46]]}]}, "structure": {"cell": {"a": 6.593, "b": 8.536, "c": 7.094, "beta": 114.74}, "sites": [["Na", "4e", 0, 0.3365, 0.25], ["Ni", "4a", 0, 0, 0], ["S", "4e", 0, 0.6824, 0.25], ["O", "8f", 0.1068, 0.2186, 0.6447], ["O", "8f", 0.1682, 0.4206, 0.906], ["F", "4e", 0, 0.0864, 0.25]], "relaxed_in": "r²SCAN+U (U = 2.4 eV on Ni)", "starting_structure": "a calculated one from the Materials Cloud three-dimensional crystals database, as copied in the data set Massive Atomic Diversity"}, "ground_state": {"method": "r²SCAN+U", "program": "dft", "energy_above_hull_meV_per_atom": 0, "magnetic_order": "antiferromagnetic"}, "run_times": {"this_property": ["HSE06 single point (32 atoms, 8 k-points, spin-polarised): 25 s on 16 vCPUs (AMD EPYC).", "HSE06 DFPT permittivity and Born charges with their ground state (32 atoms, 8 k-points, further k-points of its own for the field's response, spin-polarised): 4.4 min on 32 vCPUs (AMD EPYC).", "Together these used 2.5 vCPU-hours."]}}